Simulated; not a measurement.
{"formula": "BeCdSn2As4", "space_group": "I-4", "property": "band gap", "method": {"name": "HSE06, without phonons or spin–orbit coupling, but for the values that name the coupling", "program": "dft"}, "notes": ["The change that spin–orbit coupling makes to the gap is from HSE06 made self-consistent with it.", "In our tests on 16 gaps under 4 eV, HSE06 with the coupling was 0.2 eV narrower than measured on average, and it can be 1 eV narrower in an ionic crystal."], "values": {"band_gap_eV": 0.84, "gap_type": "direct", "valence_top_at": "Γ", "conduction_bottom_at": "Γ", "least_direct_gap_eV": 0.84, "band_gap_with_spin_orbit_eV": 0.72, "least_direct_gap_with_spin_orbit_eV": 0.72}, "structure": {"cell": {"a": 5.817, "c": 11.733}, "sites": [["Be", "2a", 0, 0, 0], ["Cd", "2c", 0, 0.5, 0.25], ["Sn", "2b", 0, 0, 0.5], ["Sn", "2d", 0, 0.5, 0.75], ["As", "8g", 0.2238, 0.2248, 0.8854]], "relaxed_in": "r²SCAN+rVV10", "starting_structure": "a calculated one from the Open Quantum Materials Database"}, "ground_state": {"method": "r²SCAN+rVV10", "program": "dft", "energy_above_hull_meV_per_atom": 22, "band_gap_eV": 0.49, "band_gap_with_spin_orbit_eV": 0.39, "magnetic_order": "none"}, "notes_on_the_results": {"on_the_method": {"known_error": "In our tests on 27 semiconductors to which it gave under 1 eV, HSE06 missed the measured gap by 0.2 eV on average."}}, "run_times": {"this_property": ["HSE06 single point with band energies (8 atoms, 75 k-points, bands at 2 k-points): 19 s on 16 vCPUs (AMD EPYC).", "HSE06 single point (8 atoms, 16 k-points): 8 s on 16 vCPUs (AMD EPYC).", "HSE06+SOC single point (8 atoms, 16 k-points): 30 s on 16 vCPUs (AMD EPYC).", "Together these used 15 vCPU-minutes."]}}